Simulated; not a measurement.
{"formula": "Ge4Se3S", "space_group": "P-1", "property": "core-level binding energy in X-ray photoemission", "of": {"line": "S 2p3/2"}, "method": {"name": "HSE06 without the valence electrons' spin–orbit coupling, with a core electron taken out of one atom in a supercell of 64 atoms, and the valence electrons relaxed (ΔSCF)", "program": "dft", "known_error": "In our tests without moments, this calculation in HSE06 missed 25 measured lines of B to Ti by 0.45 eV on average, mostly on the low side."}, "notes": ["The hole leaves the supercell charged. The DFT code adds 0.15 eV for its periodic images, with the electrons' permittivity of 11.8 to 12.9 that it gives in r²SCAN.", "Counted from the valence band's top, an energy tells as much of that top as of the atom's charge, and a spectrum that is counted from the Fermi level would lie higher.", "The energies are the calculation's own, with no measured line to set their scale. In the supercell, the DFT code's search for a lower state of the electrons was off. Satellites, vibrations and surfaces are left out.", "The remaining notes are on the crystal's structure and ground state.", "The gap in r²SCAN+rVV10 is typically 20 to 30% too narrow, by our tests."], "values": {"binding_energy_from_the_valence_band_top_eV": 161.13, "counted_from": "the valence band's top"}, "structure": {"cell": {"a": 5.877, "b": 5.877, "c": 11.481, "alpha": 101.78, "beta": 102.24, "gamma": 100.62}, "sites": [["Ge", "2i", 0.1279, 0.2457, 0.1247], ["Ge", "2i", 0.2415, 0.6162, 0.6207], ["Ge", "2i", 0.244, 0.8698, 0.3799], ["Ge", "2i", 0.3624, 0.255, 0.8678], ["Se", "2i", 0.2074, 0.6968, 0.1511], ["Se", "2i", 0.2975, 0.8065, 0.8499], ["Se", "2i", 0.3034, 0.2988, 0.3547], ["S", "2i", 0.1889, 0.2113, 0.6501]], "relaxed_in": "r²SCAN+rVV10", "starting_structure": "an ordered model of a disordered alloy, made by putting other elements into a structure from the Materials Project or the Crystallography Open Database and relaxing it with the learned potential PET-OMat"}, "ground_state": {"method": "r²SCAN+rVV10", "program": "dft", "energy_above_hull_meV_per_atom": 31, "magnetic_order": "none"}, "notes_on_the_results": {"notes": ["The same calculation in plain r²SCAN gives 163.37 eV. Part of that difference is the core's own, and alike in all of the element's crystals."]}, "run_times": {"this_property": ["HSE06 single point (16 atoms, 32 k-points): 38 s on 16 vCPUs (AMD EPYC).", "r²SCAN DFPT permittivity and Born charges with their ground state (16 atoms, 108 k-points, 256-point k-mesh for the density and further k-points of its own for the field's response): 8.9 min on 16 vCPUs (AMD EPYC).", "pydefect, image-charge correction: 2 s on 4 vCPUs (AMD EPYC).", "HSE06 ΔSCF core-level binding energy from a ground state and a spin-polarised core-hole run (64 atoms, 8 k-points): 2.3 h on 32 vCPUs (Intel Xeon).", "r²SCAN+rVV10 single point (16 atoms, 32 k-points): 14 s on 4 vCPUs (AMD EPYC).", "r²SCAN single point (16 atoms, 32 k-points): 14 s on 4 vCPUs (AMD EPYC).", "r²SCAN ΔSCF core-level binding energy from a ground state and a spin-polarised core-hole run (64 atoms, 8 k-points): 4.1 min on 16 vCPUs (AMD EPYC).", "Together these used 78 vCPU-hours."]}}